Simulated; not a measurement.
{"formula": "RhAs3", "space_group": "Im-3", "property": "relaxed structure and ground state", "method": {"name": "PBE", "program": "dft", "in_general": "The crystal is relaxed with density functional theory in a plane-wave PAW code, using PBE, a GGA functional, with spin. DFT starts from a learned potential's guess (PET-MAD or PET-OMat) where that lies near the starting structure, and from the starting structure too where the guess goes far. A few collinear magnetic orders are tried wherever a moment survives, and the relaxation keeps the starting symmetry unless such an order lowers it. All this is at 0 K, for perfectly ordered crystals, without zero-point energy, spin–orbit coupling, a Hubbard U or long-range dispersion forces."}, "structure": {"cell": {"a": 8.565}, "sites": [["Rh", "8c", 0.25, 0.25, 0.25], ["As", "24g", 0, 0.1466, 0.3484]], "relaxed_in": "PBE", "starting_structure": "a measured one from the Crystallography Open Database", "before_relaxation": {"space_group": "Im-3", "cell": {"a": 8.451}, "sites": [["Rh", "8c", 0.25, 0.25, 0.25], ["As", "24g", 0, 0.1459, 0.3483]]}}, "values": {"volume_Å3_per_atom": 19.63, "density_g_per_cm3": 6.93, "formation_energy_eV_per_atom": -0.436, "band_gap_eV": 0.0, "magnetic_order": "none"}, "measured": ["Measured at an unlisted temperature: a = 8.451 Å (Acta Chemica Scandinavica A 28, 99, 1974; COD 9015095). The relaxed volume is 4.1% larger. In the measured cell, the relaxed fractional coordinates put every atom within 0.01 Å of its measured place."], "notes_on_the_results": {"notes": ["Relaxed RhAs₃: space group Im-3, 16 atoms in the primitive cell, 19.63 Å³ per atom, 6.93 g/cm³", "Neighbours: Rh has 6 As at 2.47 Å [RhAs₆ octahedron, angles 84 to 96°]. As has 2 Rh at 2.47 Å and 2 As at 2.51 and 2.60 Å.", "Formation energy: −0.436 eV per atom, from fcc Rh (space group Fm-3m) and grey As (space group R-3m).", "Magnetism: no moments survive from a start with parallel spins.", "Band gap (PBE): none, or under 0.05 eV, as the valence and conduction bands touch or nearly do. The density of states at the Fermi level, averaged over about 0.1 eV, is under 0.02 per eV per atom."]}, "run_times": {"this_calculation": ["PBE single point, 4 runs (16 atoms): from 4 s (3×3×3 k-mesh, spin-polarised) to 8 s (256 k-points) on 4 vCPUs (AMD EPYC), summing to 24 s.", "PBE relaxation (16 atoms, 5×5×5 k-mesh, 5 steps): 9 s on 4 vCPUs (AMD EPYC).", "PBE single point with band energies, 2 runs (16 atoms, 6×6×6 k-mesh): 19 s (bands at 59 k-points) and 20 s (bands at 151 k-points) on 16 vCPUs (Intel Xeon).", "PBE single point with band energies, 2 runs (16 atoms, 6×6×6 k-mesh): 7 s (bands at 2 k-points) and 8 s (bands at 9 k-points) on 4 vCPUs (AMD EPYC).", "Together these used 14 vCPU-minutes."]}}